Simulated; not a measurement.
{"formula": "Ni3CoS4", "space_group": "P-43m", "property": "magnetocrystalline anisotropy and orbital moments", "method": {"name": "r²SCAN with spin–orbit coupling, by second variation with a local stand-in for r²SCAN's exchange–correlation kernel in the spins' response", "program": "dft", "known_error": "We haven't tested its orbital moments against measurements."}, "notes": ["Orbital moments are means over a site's atoms, within atomic spheres, in second variation, and positive where parallel to the atom's spin.", "The finest k-mesh has 500 points, with 82 empty bands and a smearing of 0.1 eV.", "The remaining notes are on the crystal's structure and ground state.", "Without a U, r²SCAN can turn an insulating sulfide or selenide with moments into a metal, as r²SCAN did GaV₄S₈ in our tests, though most such metals had no gap in HSE06 either.", "r²SCAN can give a metal moments that are too large, or that the real one lacks, and can choose the wrong order."], "structure": {"cell": {"a": 5.086}, "sites": [["Ni", "3c", 0, 0.5, 0.5], ["Co", "1b", 0.5, 0.5, 0.5], ["S", "4e", 0.2523, 0.2523, 0.2523]], "relaxed_in": "r²SCAN", "starting_structure": "a calculated one from the Alexandria database"}, "values": {"anisotropy_constant_MJ_per_m3": null, "spin_magnetisation_T": 0.13, "orbital_moments_μB": {"spins along a": {"Ni": 0.015, "Co": 0.02, "S": 0.002}}}, "ground_state": {"method": "r²SCAN", "program": "dft", "energy_above_hull_meV_per_atom": 80, "magnetic_order": "ferromagnetic"}, "notes_on_the_results": {"notes": ["Spin–orbit coupling is added to the collinear state by second variation. In r²SCAN the spin moments within atomic spheres are Ni −0.04, Co 1.48 μB.", "The crystal and its order are cubic, so to second order in the coupling no direction is favoured. The fourth-order constant that is left isn't calculated. In a metal it is usually some hundredths of a MJ/m³, but can be much more where an atom has a large orbital moment."]}, "run_times": {"this_property": ["r²SCAN single point with force-theorem magnetic anisotropy (8 atoms, 500 k-points, spin-polarised): 77 s on 4 vCPUs (AMD EPYC)."]}}